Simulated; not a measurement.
{"formula": "Ca5Pt4Ag", "space_group": "P4/mmm", "property": "Bader charges", "method": {"name": "r²SCAN, with Bader's analysis of the density", "program": "our DFT code", "known_error": "In our tests on over 100 crystals, our DFT code's and VASP's mean charges of an element differed by 0.01 e in the median, and by about 0.3 e at most, in perchlorates, where our DFT code's match a calculation with all the electrons."}, "notes": ["Sites are numbered by element in the order of the structure's list, and are given only where an element's atoms differ by 0.05 e or more.", "A Bader charge is not an oxidation state: in a salt it's usually smaller, and in an alloy it also counts how the atoms share the space.", "Our own script averages the atoms' charges, and gives any maximum of the density on a bond between two like atoms of a non-metal or metalloid to those atoms.", "Electrons between the atoms, as in an electride, count as an atom's unless the density has a maximum there.", "The values leave out spin–orbit coupling."], "structure": {"cell": {"a": 3.503, "c": 17.632}, "sites": [["Ca", "1a", 0, 0, 0], ["Ca", "2g", 0, 0, 0.1926], ["Ca", "2g", 0, 0, 0.3849], ["Pt", "2h", 0.5, 0.5, 0.097], ["Pt", "2h", 0.5, 0.5, 0.2922], ["Ag", "1d", 0.5, 0.5, 0.5]], "relaxed_in": "r²SCAN", "starting_structure": "a calculated one from the Alexandria database"}, "values": {"mean_charges_e": {"Ca": 1.36, "Pt": -1.46, "Ag": -0.99}, "charges_of_unlike_sites_e": {"Pt1": -1.41, "Pt2": -1.51}, "mean_basin_volumes_Å3": {"Ca": 13.0, "Pt": 30.0, "Ag": 31.6}}, "ground_state": {"method": "r²SCAN", "program": "our DFT code", "energy_above_hull_meV_per_atom": 42, "magnetic_order": "none"}, "run_times": {"this_property": ["Our DFT code, r²SCAN single point with Bader charges (10 atoms, 392 k-points): 32 s on 4 vCPUs (AMD EPYC)."]}}